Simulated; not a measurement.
{"formula": "RbKGa3", "space_group": "I4/mmm", "property": "electric field gradients and quadrupole couplings", "method": {"name": "r²SCAN", "program": "dft", "known_error": "In our tests on 74 crystals, 83 quadrupole couplings of various elements lay typically 10% from the measured ones, and within 25% four times in five, though small ones can be far off."}, "notes": ["The gradients are for atoms at rest. Vzz is the tensor's principal value of largest size. A coupling is the size of eQVzz/h, for the isotope's tabulated quadrupole moment Q (Stone, IAEA, INDC(NDS)-0833, 2021). A site's number counts its element's sites in the structure's order."], "caution": "Some of these results are doubtful; see the notes after them.", "structure": {"cell": {"a": 6.127, "c": 15.174}, "sites": [["Rb", "4e", 0, 0, 0.3884], ["K", "4d", 0, 0.5, 0.25], ["Ga", "4e", 0, 0, 0.1345], ["Ga", "8i", 0.2933, 0, 0]], "relaxed_in": "r²SCAN", "starting_structure": "a calculated one from the Open Quantum Materials Database"}, "values": {"sites": {"Rb": {"Vzz_1e21_V_per_m2": 2.2, "asymmetry": 0.0, "isotope": "87Rb", "quadrupole_coupling_size_MHz": 7.11, "highest_NQR_line_MHz": 3.55}, "K": {"Vzz_1e21_V_per_m2": 0.125, "asymmetry": 0.0, "isotope": "39K", "quadrupole_coupling_size_MHz": 0.182, "highest_NQR_line_MHz": 0.091}, "Ga1": {"Vzz_1e21_V_per_m2": -7.9, "asymmetry": 0.0, "Vzz_axis": "along c", "isotope": "69Ga", "quadrupole_coupling_size_MHz": 32.6, "highest_NQR_line_MHz": 16.3}, "Ga2": {"Vzz_1e21_V_per_m2": -2.84, "asymmetry": 0.8, "Vzz_axis": "at right angles to c (towards a neighbouring Ga)", "isotope": "69Ga", "quadrupole_coupling_size_MHz": 11.7, "highest_NQR_line_MHz": 6.47}}}, "ground_state": {"method": "r²SCAN", "program": "dft", "energy_above_hull_meV_per_atom": 2, "magnetic_order": "none"}, "notes_on_the_results": {"notes": ["By Löwdin's projections, Ga1's p orbital along the axis of Vzz holds 1.00 electrons, and the two across it 0.69 each on average; Ga2's p orbital along the axis of Vzz holds 0.78 electrons, and the two across it 0.77 each on average. These counts move charge from anions to cations, so they compare only between sites with like neighbours, and to about 0.03 electron. In our tests such counts followed large changes of a gradient, but not always those of about 10%.", "Where the asymmetry is near 1, Vzz's sign and axis say little.", "The remaining notes are on the crystal's structure and ground state.", "In r²SCAN, a gap as narrow as this crystal's is often half the real one, or less."]}, "run_times": {"this_property": ["r²SCAN single point with electric field gradients (10 atoms, 147 k-points): 23 s on 4 vCPUs (Intel Xeon).", "r²SCAN single point (10 atoms, 147 k-points): 21 s on 4 vCPUs (Intel Xeon).", "Together these used 2.9 vCPU-minutes."]}}